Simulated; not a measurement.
{"material": "amorphous As₂₈Ge₈Se₅₉S₅", "nominal_atomic_percent": {"As": 28.0, "Ge": 8.0, "S": 5.0, "Se": 59.0}, "how_its_cells_were_made": "A learned potential (a NEP) cooled 6 melts of about 100 atoms (starting temperature 1200 K) at 0.7 K/ps, under 0.3 GPa, and another, PET-MAD, annealed them. VASP, in r²SCAN+rVV10 without spin, then relaxed each glass's atoms and volume at 0 K. The melts were cooled under a load, which was chosen to bring six trial glasses near their measured densities. So fast a quench leaves more disorder than a real glass has, and the composition may really crystallise or unmix.", "cell": "Number 1 of 6. One cell's values scatter about the glass's.", "atoms_in_the_cell": {"As": 28, "Ge": 8, "S": 5, "Se": 59}, "structure": {"method": "A learned potential's quench, last relaxed in r²SCAN+rVV10 by our DFT code.", "cubic_cell_side_angstrom": 14.241, "positions_angstrom": {"As": [[2.06, 14.02, 0.2], [14.24, 13.32, 3.07], [11.61, 4.24, 1.39], [4.57, 12.08, 7.17], [8.7, 4.48, 14.09], [11.33, 2.04, 5.09], [3.92, 4.86, 11.95], [8.6, 3.68, 8.19], [8.97, 8.57, 2.61], [0.63, 8.38, 8.48], [13.49, 9.09, 0.85], [6.45, 2.13, 1.42], [1.35, 3.03, 0.05], [11.29, 1.24, 9.03], [1.31, 4.94, 9.31], [2.91, 9.48, 5.79], [11.95, 5.11, 5.74], [12.42, 6.44, 12.91], [0.07, 3.15, 3.6], [4.83, 8.07, 4.98], [14.15, 11.94, 6.2], [11.92, 9.77, 7.9], [3.03, 8.11, 13.66], [7.57, 1.36, 5.66], [8.9, 10.85, 4.95], [9.0, 12.05, 13.64], [6.33, 10.09, 12.11], [12.57, 12.65, 0.24]], "Ge": [[9.08, 7.71, 12.7], [3.68, 5.32, 6.2], [8.36, 13.85, 2.6], [8.49, 8.81, 9.33], [11.23, 13.67, 11.61], [5.21, 2.56, 8.22], [3.11, 14.06, 9.62], [3.16, 11.92, 11.95]], "S": [[13.42, 5.21, 3.96], [12.52, 3.14, 6.73], [11.11, 11.54, 1.65], [7.62, 10.32, 3.16], [3.67, 12.47, 14.07]], "Se": [[4.92, 6.72, 13.13], [6.48, 4.33, 9.18], [2.73, 13.7, 7.34], [3.44, 6.29, 4.05], [9.77, 0.47, 6.2], [7.16, 12.93, 0.78], [3.28, 6.16, 10.01], [9.93, 5.62, 8.7], [8.21, 10.96, 8.34], [1.44, 5.62, 6.98], [3.88, 11.5, 4.91], [2.84, 9.6, 11.63], [10.26, 8.75, 10.92], [13.49, 8.55, 6.5], [8.13, 5.65, 12.05], [13.71, 10.26, 9.46], [7.87, 11.87, 11.5], [4.85, 12.67, 10.41], [1.06, 8.07, 2.18], [0.28, 11.26, 0.62], [3.71, 2.1, 10.02], [12.11, 11.61, 12.35], [3.68, 10.04, 8.03], [10.46, 9.01, 4.44], [10.19, 13.39, 9.54], [2.57, 9.84, 2.45], [0.02, 11.08, 3.95], [12.73, 1.16, 11.01], [13.86, 8.37, 12.82], [13.52, 5.56, 0.62], [1.91, 3.92, 2.23], [7.02, 2.85, 13.47], [4.24, 3.0, 6.09], [5.38, 6.76, 6.95], [14.08, 14.22, 5.33], [8.94, 7.38, 7.46], [11.77, 11.79, 6.62], [13.78, 6.54, 9.68], [6.51, 6.09, 1.78], [8.67, 1.97, 2.41], [6.84, 13.6, 4.45], [9.78, 0.09, 13.34], [5.54, 4.11, 2.49], [7.2, 9.99, 6.44], [10.85, 3.43, 13.49], [4.42, 9.13, 1.08], [3.34, 1.74, 13.85], [2.28, 14.05, 2.62], [1.68, 4.92, 12.82], [7.58, 9.08, 13.94], [6.44, 8.36, 10.4], [12.77, 2.21, 1.95], [10.6, 13.05, 3.18], [10.0, 4.04, 4.73], [6.65, 0.7, 7.82], [10.69, 7.33, 0.13], [1.39, 13.3, 11.12], [9.77, 2.79, 10.1], [7.98, 6.63, 3.62]]}}, "density": {"method": "The volume that VASP's r²SCAN+rVV10 gave after the learned potential's quench.", "known_error": "It was about 4% under the measured density in 32 chalcogenide glasses and films.", "g_per_cm3": 4.31}, "thermal_conductivity": {"method": "Calculated by the harmonic theory of Allen and Feldman, in r²SCAN+rVV10 without spin, by our plane-wave PAW DFT code. That relaxed the cell's atoms again at its volume, to 0.003 eV/Å, and found its force constants by perturbation theory, at 300 eV and Γ. They were interpolated to 4×4×4 wavevectors, with the long-ranged forces of the Born charges. A mode's diffusivity sums its couplings to the others by the heat flux, and we gave that sum's delta function a Gaussian's standard deviation of 0.39 meV, which is four spacings of the lower half of the modes. The modes have Bose–Einstein statistics, and the structure is frozen at every temperature. Anharmonicity, the long free paths of sound waves, any electrons' heat and a film's interfaces are left out.", "known_error": "It usually reads low, and it failed its check on changes. For about 35 chalcogenide glasses and films at room temperature, it gave a median of about 0.75 of the measured value, and 0.6 to 1.15 for eight in ten. Most bulk selenides read about 0.7, as did Ge₂Sb₂Te₅, the best-measured film, while one laboratory's films and two Te-rich glasses mostly read high. It followed the changes among bulk Ge–Ga–Se glasses, but among like tellurides it did worse than assuming none. Other temperatures are unchecked, and many such glasses soften or crystallise below 600 K.", "at_300_k_w_per_m_k": 0.156, "along_x_y_and_z_at_300_k_w_per_m_k": [0.125, 0.174, 0.167], "by_temperature_w_per_m_k": {"100 K": 0.138, "150 K": 0.148, "200 K": 0.152, "250 K": 0.154, "300 K": 0.156, "400 K": 0.157, "500 K": 0.157, "600 K": 0.158}}, "dielectric_response": {"method": "Perturbation theory in r²SCAN+rVV10 by our DFT code, on one shifted k-point, with the ions' part from the harmonic modes at Γ. One soft mode can dominate that part in a cell.", "known_error": "These weren't checked against measurements, and defect levels in a quenched cell's gap can inflate them. In 99 chalcogenide cells the electronic constant was a median 6% above that of a method in VASP, and the static one 9%.", "electronic_dielectric_constant": 7.43, "static_dielectric_constant": 9.78, "mean_born_charges_e": {"As": 1.74, "Ge": 2.59, "S": -1.23, "Se": -1.07}}, "run_times": ["r²SCAN+rVV10 relaxation, perturbation theory with a field and Allen–Feldman sums in our DFT code (100 atoms): 864 s on 16 vCPUs (AMD EPYC)."]}